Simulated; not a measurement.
{"formula": "Pu2Br4F", "space_group": "R-3m", "property": "orbital make-up of the electronic states", "method": {"name": "r²SCAN+U (U = 1 eV on Pu), with Löwdin's projections of the states", "program": "dft", "known_error": "We haven't tested it with a U on an f shell, and without a U another choice of orbitals often changes a share by 10 to 60% of itself, and typically moves a centre by 0.1 eV, or by 0.3 for an early metal's d and 0.7 for a metal's p."}, "notes": ["The DFT code projects the states on free atoms' orbitals, made orthogonal by Löwdin's method, and our own script averages over energy, so counts and shares are approximate.", "A shell's centre is the mean energy of the middle 80% of its filled states, over all its element's atoms, and its marks are the means around their 10% and 90% points. Its count includes its share of the bonds, so a formally empty shell has one too.", "What a shell has below the lowest energy that is counted, as in the 2s bands of N, O and F, is left out, so its count can be short.", "Energies are from the Fermi level, and states are counted down to −12 eV. A shell may have gaps between its marks, so its centre is a mean and needn't be a level. Weight in a distant band can pull a mark far out, and the centre too.", "The U lowers the filled states of the shell that it acts on and raises the empty ones, so these figures depend on its size.", "In reality the 5f states of Pu are much changed by spin–orbit coupling and by correlation, which are left out, so their figures are only a rough guide.", "Densities of states are of both spins, and are converged to about 5%, except beside narrow peaks and in dips. Those at the Fermi level are averaged over about 0.1 eV, so beside a steep edge they take in its tail.", "The rest of the states lies in shells that aren't named, such as most elements' outer s, or in no orbital, as between the atoms. Most metals' empty p shells aren't projected on, so their neighbours' counts and shares take in part of that weight.", "The d shell of Pu is wide enough to take in part of the neighbours' states, so its weight in the filled states and at the Fermi level can be too high.", "These states are calculated without spin–orbit coupling, which would split Br 4p.", "The remaining notes are on the crystal's structure and ground state.", "The ground state's moments on plutonium are the spins alone, without the orbital moments that spin–orbit coupling brings. The real moments on plutonium, and their order, may be quite different, and in many such metals they vanish.", "r²SCAN+U can choose the wrong magnetic order, or give one to a crystal that really has none."], "caution": "The crystal's structure or ground state is in some doubt; see the notes after the results.", "structure": {"cell": {"a": 5.151, "c": 26.59}, "sites": [["Pu", "6c", 0, 0, 0.085], ["Br", "6c", 0, 0, 0.2052], ["Br", "6c", 0, 0, 0.386], ["F", "3a", 0, 0, 0]], "relaxed_in": "r²SCAN+U (U = 1 eV on Pu)", "starting_structure": "a calculated one from the Alexandria database"}, "values": {"filled_shells": {"Pu 6d": {"electrons_per_atom": 1.0, "centre_eV": -5.36, "lower_mark_eV": -7.0, "upper_mark_eV": -3.8}, "Pu 5f": {"electrons_per_atom": 5.6, "centre_eV": -1.4, "lower_mark_eV": -2.2, "upper_mark_eV": -0.6}, "Br 4p": {"electrons_per_atom": 5.3, "centre_eV": -4.58, "lower_mark_eV": -5.8, "upper_mark_eV": -3.6}, "F 2p": {"electrons_per_atom": 5.4, "centre_eV": -6.92, "lower_mark_eV": -7.5, "upper_mark_eV": -5.8}}, "states_at_the_fermi_level_per_eV_per_atom": 1.36, "mean_states_per_eV_per_atom_in_ranges_from_the_fermi_level": {"−1.5 to 0 eV": 0.47, "−0.3 to 0 eV": 0.43, "0 to 0.3 eV": 0.52, "0 to 1.5 eV": 0.31}, "shares_at_the_fermi_level_percent": {"Pu 5f": 96, "Br 4p": 2, "the rest": 1}, "states_at_the_fermi_level_per_eV_per_atom_of_its_element": {"Pu 6d": 0.021, "Pu 5f": 4.58, "Br 4p": 0.047, "F 2p": 0.021}}, "ground_state": {"method": "r²SCAN+U", "program": "dft", "energy_above_hull_meV_per_atom": 23, "magnetic_order": "ferromagnetic", "kind_of_order_is_decided_in_this_method": false}, "notes_on_the_results": {"notes": ["Within 1.5 eV of the Fermi level the density of states, per eV and atom and averaged over about 0.1 eV, is highest (2.35) at −1.05 eV. It stays above half of that from −1.13 to −0.93 eV. Unaveraged, it is under 0.002, as in a gap or a very light band, from about +0.18 to +0.88 eV.", "The remaining notes are on the crystal's structure and ground state.", "The magnetic order is undecided, since the lowest states are too close to rank with confidence.", "The electrons with a U may settle in several states, and this is the lowest that a search found in this cell.", "The crystal comes out as a metal with its U, which suits insulators: a U favours moments, and an order of charges or orbitals that would open a gap can be missed."]}, "run_times": {"this_property": ["r²SCAN+U single point with density of states (7 atoms, 8×8×8 k-mesh, 15×15×15 k-mesh for the density of states, spin-polarised): 61 s on 16 vCPUs (Intel Xeon)."]}}